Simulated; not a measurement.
{"formula": "KGdO2", "space_group": "R-3m", "property": "band gap", "method": {"name": "HSE06, without phonons or spin–orbit coupling", "program": "dft", "known_error": "In our tests on crystals other than halides to which it gave 4 to 6 eV, HSE06 missed 14 measured band gaps by 0.4 eV on average, nearly always too narrow, and 28 edges of absorption by as much, either way."}, "notes": ["Whether the gap is direct is judged in the zone of the magnetic cell, which is twice as large as the crystal's primitive cell and folds its bands.", "HSE06 with spin–orbit coupling isn't set up here for magnets.", "The remaining notes are on the crystal's structure and ground state.", "r²SCAN can choose the wrong magnetic order, or give one to a crystal that really has none."], "values": {"band_gap_eV": 5.36, "gap_type": "indirect", "least_direct_gap_eV": 5.42, "band_gap_with_spin_orbit_eV": null}, "structure": {"cell": {"a": 3.517, "c": 18.623}, "sites": [["K", "3a", 0, 0, 0], ["Gd", "3b", 0, 0, 0.5], ["O", "6c", 0, 0, 0.2296]], "relaxed_in": "r²SCAN", "starting_structure": "a calculated one from the Materials Project"}, "ground_state": {"method": "r²SCAN", "program": "dft", "energy_above_hull_meV_per_atom": 0, "band_gap_eV": 4.2, "magnetic_order": "antiferromagnetic"}, "run_times": {"this_property": ["HSE06 single point with band energies (8 atoms, 36 k-points, bands at 4 k-points, spin-polarised): 9 s on 16 vCPUs (Intel Xeon 6975P-C)."]}}